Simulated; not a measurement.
{"formula": "Pb3CdSe4", "space_group": "R-3m", "property": "effective masses", "method": {"name": "r²SCAN+rVV10 without spin–orbit coupling or phonons, as the bare bands' conductivity masses, averaged over each edge's carriers at 300 K", "program": "The DFT code and BoltzTraP2 26.3.1"}, "notes": ["A carrier's mass is the harmonic mean over directions.", "The distance to the next band is the least at one k-point, among the states within 0.1 eV of the edge.", "Spin–orbit coupling on its heavy atoms can change the masses markedly.", "Coordinates of k are in the reciprocal axes of the conventional cell.", "The remaining notes are on the crystal's structure and ground state.", "The ground state's two gaps alone don't show whether spin–orbit coupling has inverted the bands.", "Without spin–orbit coupling, the gap in r²SCAN+rVV10 of a compound of Pb, Bi or Po can be far wider than the real one, as it is in PbTe and Bi₂Te₃.", "With spin–orbit coupling a gap in r²SCAN+rVV10 is usually too narrow, unless the bands are inverted, so it needn't be nearer the real one than the gap without."], "caution": "Some of these results are doubtful; see the notes after them.", "structure": {"cell": {"a": 4.254, "c": 41.699}, "sites": [["Pb", "3a", 0, 0, 0], ["Pb", "6c", 0, 0, 0.2466], ["Cd", "3b", 0, 0, 0.5], ["Se", "6c", 0, 0, 0.1307], ["Se", "6c", 0, 0, 0.3768]], "relaxed_in": "r²SCAN+rVV10", "starting_structure": "a calculated one from the Materials Project"}, "values": {"electron_mass_mₑ": 0.22, "electron_masses_by_direction_mₑ": {"in the ab plane": 0.26, "along c": 0.18}, "electron_density_of_states_mass_mₑ": 0.73, "effective_density_of_conduction_states_at_300_K_per_cm3": 1.6e+19, "conduction_bottom_at": "zone-boundary point k = (0, 0, 1.5)", "distance_to_the_next_conduction_band_eV": 0.97, "hole_mass_mₑ": 0.28, "hole_masses_by_direction_mₑ": {"in the ab plane": 0.3, "along c": 0.24}, "hole_density_of_states_mass_mₑ": 0.27, "effective_density_of_valence_states_at_300_K_per_cm3": 3.5e+18, "valence_top_at": "zone-boundary point k = (0, 0, 1.5)", "distance_to_the_next_valence_band_eV": 1.04}, "ground_state": {"method": "r²SCAN+rVV10", "program": "dft", "energy_above_hull_meV_per_atom": 24, "magnetic_order": "none"}, "notes_on_the_results": {"notes": ["Spin–orbit coupling may invert these bands, which would make these masses false."], "on_the_method": {"known_error": "Spin–orbit coupling takes much of this crystal's gap, so these masses can be far off, which our tests don't cover."}}, "run_times": {"this_property": ["r²SCAN+rVV10 single point with band energies (8 atoms, 49 k-points, bands at 30 k-points): 10 s on 4 vCPUs (Intel Xeon).", "r²SCAN+rVV10 single point with band energies, 5 runs (8 atoms, 49 k-points): from 12 s (bands at 204 k-points) to 34 s (bands at 320 k-points) on 16 vCPUs, summing to 1.8 min.", "BoltzTraP2, band interpolation and Boltzmann transport (8 atoms, 2 bands, 713 irreducible k-points): 13 s on 4 vCPUs (AMD EPYC).", "Together these used 30 vCPU-minutes."]}}